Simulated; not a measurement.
{"formula": "SnS", "space_group": "Pnma", "property": "point defect", "of": {"defect": "F on S's site"}, "method": {"name": "HSE06 supercell at one k-point, with the atoms held where r²SCAN+rVV10 left them after a search in PBEsol, and corrected for its size", "program": "VASP 6.6.1, with our DFT code for the band gap and the permittivities, and pydefect 0.10.1 for the correction", "known_error": "Twenty donors' levels were 0.13 eV from measured ones on average, but the eight deeper than 0.1 eV were 0.3 off and the worst 1.2."}, "notes": ["Charges from +1 to −1 were calculated, in a supercell of 48 atoms whose images lie 9.7 Å apart. There, at one mean-value k-point, away from Γ, VASP relaxed nine defect structures with PBEsol, and then, with r²SCAN+rVV10, the best at each charge that the defect held. A relaxation stops, often at its first step in the second functional, once it is predicted to gain under 4 meV more in the first or 8 meV in the second, and that gain is counted. One that runs out of steps may have up to 50 meV left. The size correction (after Kumagai and Oba) uses a static permittivity of 23 to 33 by axis.", "Only the nearest neighbours are listed, so longer bonds may be left out."], "caution": "Some of these results are doubtful; see the notes after them.", "values": {"host_band_gap_eV": 1.18, "further_charges_may_be_stable": true}, "structure": {"cell": {"a": 11.176, "b": 3.956, "c": 4.444}, "sites": [["Sn", "4c", 0.1186, 0.25, 0.1289], ["S", "4c", 0.3501, 0.25, 0.0154]], "relaxed_in": "r²SCAN+rVV10", "starting_structure": "a measured one from the Crystallography Open Database"}, "ground_state": {"method": "r²SCAN+rVV10", "program": "our DFT code", "energy_above_hull_meV_per_atom": 0, "magnetic_order": "none"}, "notes_on_the_results": {"notes": ["VASP then ran HSE06 on three of the defect's structures and on the perfect cell, with the atoms held. Those are the states that were stable in r²SCAN or might become so, and the hybrid hasn't tested any other charge. The valence-band top is the perfect cell's highest level, moved by r²SCAN's step from its k-point to the true top, and the gap of 1.2 eV is HSE06's by our DFT code. These values leave out spin–orbit coupling, which narrows the ground state's gap by 0.02 eV.", "As the Fermi level rises through the gap, the defect's charge goes from +1 to −1. (+1/−1) lies 1.14 eV above the valence-band top and 0.04 eV below the conduction-band bottom. It takes more than one electron at once, but there the charge 0 lies 0.03 eV higher by a hydrogen-like estimate, so near that a negative U isn't shown.", "Counting from the valence-band top, the study from r²SCAN+rVV10's energies, in the same gap, has (+1/−1) at 1.00 eV.", "At a charge of +1, it has 2 Sn at 2.23 to 2.28 Å, where S had 3 Sn at 2.64 Å, and lies 0.7 Å off the site. At a charge of −1, it has 2 Sn at 2.07 to 2.78 Å, where S had 3 Sn at 2.64 Å, and lies 0.9 Å off the site, and one Sn atom has moved 0.7 Å towards the defect's site.", "The level (+1/−1) lies so near the conduction-band bottom that the charge −1 may not be stable.", "The remaining notes are on the crystal's structure and ground state.", "At its size, the gap in r²SCAN+rVV10 is typically 20 to 40% too narrow, by our tests, and can be under half the real one."]}, "run_times": {"this_property": ["Our DFT code, r²SCAN single point, 2 runs (8 atoms): 4 s (50 k-points) and 9 s (210 k-points) on 4 vCPUs (Intel Xeon 6975P-C).", "Our DFT code, r²SCAN single point with band energies, 5 runs (8 atoms): from 5 s (50 k-points, bands at 6 k-points) to 11 s (50 k-points, bands at 35 k-points) on 4 vCPUs, summing to 38 s.", "Our DFT code, HSE06 single point with band energies (8 atoms, 72 k-points, bands at 8 k-points): 2.0 min on 16 vCPUs (AMD EPYC).", "Our DFT code, r²SCAN DFPT Γ-point phonons, permittivity and Born charges with their ground state (8 atoms, 120 k-points, 360-point k-mesh for the density and further k-points of its own for the field's response): 6.5 min on 4 vCPUs (Intel Xeon Platinum 8488C).", "pydefect, finite-size charge corrections, 10 runs: 2 to 3 s each on 4 vCPUs, summing to 23 s.", "Its runs, timed or not, include those on the perfect crystal, and the semilocal search for the defect's structures."]}}